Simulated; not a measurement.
{"formula": "Sc2RuAg", "space_group": "Fm-3m", "property": "optical response and colour of a metal", "method": {"name": "r²SCAN", "program": "dft", "known_error": "In our tests on 21 metals, its reflectance near 633 nm missed the measured one by 4 percentage points in the median, but by 19 to 28 in copper, TiN and AuAl₂, and in an earlier test by 38 in VN."}, "notes": ["The spectrum is that of independent particles, without local fields or spin–orbit coupling. The free electrons' damping isn't calculated, but taken as 0.1 eV. The transitions between bands are smeared by 0.1 eV, and their lifetimes, which would smooth peaks and dips, are left out.", "A reflectance is a flat surface's at normal incidence, and the colour is that of its mirror reflection in daylight. They and ε are means over polarisations. The film is free-standing and has that mean ε, and the sunlight is AM1.5G. The sphere is far smaller than the wavelength, and a value for a range is a mean over photon energy.", "r²SCAN puts the filled d bands of Ag too high, so any transitions from them begin too low, in a true metal by some tenths of an eV.", "The lowest plasmon is taken as the first energy at which ε₁ rises through zero with an ε₂ under 2, or under 5 if that zero is sharp. The strongest peak of energy loss can lie far higher. Over 8 eV ε₁ often grazes zero, so the plasmon can be many eV wide, and another zero could have counted. Its energy hasn't been tested against measurement."], "values": {"unscreened_plasma_energy_of_free_electrons_eV": 5.28, "lowest_plasmon_eV": 10.22, "interband_onset_eV": null, "reflectance_percent": {"450 nm": 46, "550 nm": 46, "633 nm": 51, "650 nm": 52}, "permittivity_at_633_nm": {"ε1": -2.1, "ε2": 14}, "interband_ε2": {"0.5 eV": 12, "0.75 eV": 25, "1 eV": 36, "1.25 eV": 40, "1.5 eV": 20, "2 eV": 14, "3 eV": 12, "5 eV": 8.7}, "plasmonic_quality_−ε1/ε2_at_633_nm": 0.15, "colour_CIELAB": {"L*": 75, "a*": 2, "b*": 2, "C*": 3}, "sunlight_absorbed_by_an_opaque_piece_percent": 41, "daylight_through_a_10_nm_film_percent": 32, "absorption_of_a_small_sphere_in_water_um2_per_um3": {"400 to 700 nm": 19, "700 to 1350 nm": 5.4}, "mean_interband_ε2_from_800_to_2500_nm": 29}, "structure": {"cell": {"a": 6.582}, "sites": [["Sc", "8c", 0.25, 0.25, 0.25], ["Ru", "4a", 0, 0, 0], ["Ag", "4b", 0.5, 0.5, 0.5]], "relaxed_in": "r²SCAN", "starting_structure": "a calculated one from the Materials Project"}, "ground_state": {"method": "r²SCAN", "program": "dft", "energy_above_hull_meV_per_atom": 80, "magnetic_order": "none"}, "notes_on_the_results": {"notes": ["The mean ε₁ first rises through zero at 2.22 eV, but with an ε₂ of 13 that is too damped to count as a plasmon. The lowest zero that is sharp, or has little loss, is the plasmon at 10.22 eV.", "Up to 8 eV, the mean ε₂ of the transitions between bands has local peaks of 39 at 1.2 eV, 15 at 4.4 eV and 4.8 at 7.5 eV. It is already over 1 at 0.3 eV, the lowest energy that is looked at, so no onset is given. A clear window, in which it stays under 1 just above the plasmon, is looked for only where the plasmon lies under 5 eV.", "The absorption of a small sphere of it in water has no strong, clear peak between 0.5 and 5 eV, but rises to 61 μm² per μm³ by 5 eV. The sphere's plasmon needs ε₁ near −3.5 and a small ε₂.", "The remaining notes are on the crystal's structure and ground state.", "The crystal lies 80 meV per atom above another structure of this formula, one from OQMD in space group P4/mmm."]}, "run_times": {"this_property": ["r²SCAN single point with independent-particle optics (4 atoms, 1,024 k-points, 67 bands, k·p interpolation between the k-points): 27 s on 4 vCPUs (AMD EPYC)."]}}